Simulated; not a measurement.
{"formula": "Ca2MnPd3Sb4", "space_group": "P-4m2", "property": "band gap", "method": {"name": "HSE06, without phonons or spin–orbit coupling", "program": "dft", "known_error": "In our tests HSE06 closed several narrow gaps, of up to 0.3 eV, and an optical one of 0.75 eV. A zero can also be false where the real crystal has a lower symmetry."}, "notes": ["The run keeps the crystal's symmetry, so it could miss a gap that needs orbitals or charges to order.", "The remaining notes are on the crystal's structure and ground state.", "r²SCAN can give a metal moments that are too large, or that the real one lacks, and can choose the wrong order."], "structure": {"cell": {"a": 4.445, "c": 11.522}, "sites": [["Ca", "2g", 0, 0.5, 0.2436], ["Mn", "1a", 0, 0, 0], ["Pd", "1b", 0.5, 0.5, 0], ["Pd", "2g", 0, 0.5, 0.6356], ["Sb", "1c", 0.5, 0.5, 0.5], ["Sb", "1d", 0, 0, 0.5], ["Sb", "2g", 0, 0.5, 0.8629]], "relaxed_in": "r²SCAN", "starting_structure": "a calculated one from the Alexandria database"}, "values": {"band_gap_eV": 0.0}, "ground_state": {"method": "r²SCAN", "program": "dft", "energy_above_hull_meV_per_atom": 48, "band_gap_eV": 0.0, "band_gap_with_spin_orbit_eV": 0.0, "magnetic_order": "ferromagnetic"}, "notes_on_the_results": {"notes": ["Neither spin has a gap at the Fermi level in HSE06."]}, "run_times": {"this_property": ["HSE06 single point with band energies (10 atoms, 72 k-points, bands at 7 k-points, spin-polarised): 80 s on 16 vCPUs (AMD EPYC).", "HSE06 single point (10 atoms, 72 k-points, spin-polarised): 42 s on 16 vCPUs (AMD EPYC).", "Together these used 33 vCPU-minutes."]}}